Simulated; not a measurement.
{"formula": "BaTe", "space_group": "Pm-3m", "property": "Seebeck coefficient against doping and temperature", "of": {"carriers": "holes"}, "method": {"name": "Boltzmann equation at a constant relaxation time, on HSE06's bands with spin–orbit coupling, as our own script fitted them to its levels and r²SCAN's", "program": "The DFT code and BoltzTraP2 26.3.1", "known_error": "In our only tests with gaps over 1 eV in r²SCAN, on three oxides and TiCoSb, whose gaps reach 2.2 eV, it fell short of all 14 measured coefficients, typically by a third."}, "notes": ["BoltzTraP2 interpolated the bands from 198 k-points that symmetry leaves distinct, and misses further points near the edges by about 1 meV.", "Each mass is that of one parabolic band with as many holes and the same conductivity or Seebeck coefficient.", "While one sign of carrier conducts, the coefficient depends on how the relaxation time changes with energy, and not on its length. The second set of values has scattering in proportion to the density of states, which in doped crystals missed measurements by more, nearly always falling short, and sometimes had the wrong sign.", "Doping only moves the Fermi level in the static crystal's bands, which is crude at 10²¹ per cm³. Phonon drag and polarons are left out, and whether the crystal can be so doped or so heated isn't calculated.", "The remaining notes are on the crystal's structure and ground state.", "A real form can lie above another if it is made at high pressure or temperature. DFT can also misrank two forms, as r²SCAN puts rutile above anatase, and hcp Co above bcc.", "Without spin–orbit coupling, a narrow gap in r²SCAN+rVV10 of a compound of Sb, Te, Hg or Tl can be too wide as well as too narrow."], "caution": "Some of these results are doubtful; see the notes after them.", "values": {"net_doping_per_cm3": [1e+18, 1e+19, 1e+20, 1e+21], "seebeck_coefficient_microvolt_per_K": {"300 K": [473, 279, 119, 43], "600 K": [586, 390, 209, 85], "900 K": [660, 463, 273, 125]}, "seebeck_coefficient_with_scattering_by_density_of_states_microvolt_per_K": {"300 K": [412, 220, 61, 9], "600 K": [505, 308, 127, 21], "900 K": [566, 370, 181, 41]}, "conductivity_over_relaxation_time_1e18_per_ohm_m_s": {"300 K": [0.092, 0.92, 8.6, 63], "600 K": [0.082, 0.82, 7.8, 60], "900 K": [0.071, 0.71, 6.9, 55]}, "undoped_seebeck_coefficient_microvolt_per_K": {"900 K": 43}, "undoped_seebeck_coefficient_with_scattering_by_density_of_states_microvolt_per_K": {"900 K": -207}, "undoped_conductivity_over_relaxation_time_1e18_per_ohm_m_s": {"900 K": 0.0017}, "undoped_carriers_of_each_sign_per_cm3": {"900 K": 1.2e+16}, "fermi_level_below_the_valence_band_top_eV": {"300 K": [-0.08, -0.01, 0.08, 0.29], "600 K": [-0.22, -0.09, 0.04, 0.27], "900 K": [-0.39, -0.21, -0.02, 0.24]}, "conductivity_mass_in_electron_masses": {"300 K": [0.31, 0.31, 0.33, 0.45], "600 K": [0.34, 0.34, 0.36, 0.47], "900 K": [0.39, 0.4, 0.41, 0.51]}, "seebeck_mass_in_electron_masses": {"300 K": [0.85, 0.86, 0.96, 1.4], "600 K": [1.0, 1.0, 1.1, 1.5], "900 K": [1.2, 1.2, 1.3, 1.6]}, "highest_power_factor_over_relaxation_time_1e10_W_per_m_K2_s": {"300 K": 13, "600 K": 44, "900 K": 86}, "doping_at_that_power_factor_per_cm3": {"300 K": 3e+20, "600 K": 6e+20, "900 K": 1e+21}, "seebeck_coefficient_at_that_power_factor_microvolt_per_K": {"300 K": 74, "600 K": 106, "900 K": 125}, "with_a_coefficient_of_at_least_100_microvolt_per_K": {"highest_power_factor_over_relaxation_time_1e10_W_per_m_K2_s": {"300 K": 13}, "doping_at_that_power_factor_per_cm3": {"300 K": 2e+20}, "seebeck_coefficient_at_that_power_factor_microvolt_per_K": {"300 K": 100}}, "gap_of_these_bands_eV": 1.42}, "structure": {"cell": {"a": 4.211}, "sites": [["Ba", "1a", 0, 0, 0], ["Te", "1b", 0.5, 0.5, 0.5]], "relaxed_in": "r²SCAN+rVV10", "starting_structure": "a calculated one from the Materials Project"}, "ground_state": {"method": "r²SCAN+rVV10", "program": "dft", "energy_above_hull_meV_per_atom": 140, "magnetic_order": "none"}, "notes_on_the_results": {"notes": ["The bands are r²SCAN's, corrected by a fit to HSE06's own levels at 58 k-points. Near the edges the fit misses a point that is left out of it by about 1 meV, on average.", "The bands have a gap of 1.42 eV, against a gap of 1.12 eV in r²SCAN with spin–orbit coupling.", "Within 0.3 eV of their top, the valence bands have maxima at M (3 valleys) and at Γ (one valley, shared by 2 bands, 0.12 eV lower). Valleys with a barrier of under 15 meV between them count as one.", "The undoped values hang on the gap, and the coefficient above all on the assumption that electrons and holes have the same relaxation time. At 900 K the two sets disagree even in its sign, so the bands alone don't settle it. At 900 K they hold only for a perfect crystal, since a real one's defects can outnumber so few carriers. At 300 and 600 K the gap is too wide for the sums to give them.", "The highest power factor is sought among the dopings of 10¹⁷ to 10²¹ per cm³ that give the coefficient the carriers' own sign, and leave the Fermi level within 0.5 eV of the gap. At 900 K it is still rising at one of those limits. At 300 K its coefficient is under 100 μV/K in size, so the carriers' own conduction of heat would leave a poor thermoelectric.", "The remaining notes are on the crystal's structure and ground state.", "The crystal lies 140 meV per atom above another structure of this formula, a measured one (COD 9008602) in space group Fm-3m."]}, "run_times": {"this_property": ["r²SCAN single point, 2 runs (2 atoms): 5 s (128 k-points) and 6 s (500 k-points) on 4 vCPUs (AMD EPYC).", "r²SCAN single point with band energies, 2 runs (2 atoms, 128 k-points): 5 s (bands at 12 k-points) and 6 s (bands at 48 k-points) on 4 vCPUs (AMD EPYC).", "r²SCAN+SOC single point with band energies, 6 runs (2 atoms, 128 k-points): from 8 s (bands at 3 k-points) to 17 s (bands at 63 k-points) on 4 vCPUs (Intel Xeon), summing to 75 s.", "Gaussian-process model of a hybrid's correction to the bands, 3 runs: 1 to 2 s each on 4 vCPUs (AMD EPYC), summing to 4 s.", "HSE06+SOC single point with band energies, 2 runs (2 atoms, 5×5×5 k-mesh, light settings): 20 s (bands at 28 k-points) and 42 s (bands at 20 k-points) on 16 vCPUs (Intel Xeon).", "BoltzTraP2, band interpolation and Boltzmann transport (2 atoms, 5 bands, 198 irreducible k-points): 11 s on 4 vCPUs (AMD EPYC).", "BoltzTraP2, band interpolation and search for valleys (2 atoms, 5 bands, 198 irreducible k-points): 11 s on 4 vCPUs (AMD EPYC).", "Together these used 25 vCPU-minutes."]}}